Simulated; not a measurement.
{"formula": "MnTiO3", "space_group": "C2/m", "property": "effective masses", "method": {"name": "r²SCAN+U without spin–orbit coupling or phonons, as the bare bands' conductivity masses, averaged over each edge's carriers at 300 K", "program": "Our DFT code and BoltzTraP2 26.3.1"}, "notes": ["A carrier's mass is the harmonic mean over directions.", "The distance to the next band is the least at one k-point, among the states within 0.1 eV of the edge.", "The masses are averaged over magnetic domains.", "The moments are held in their order, which a real crystal may have lost at 300 K. Another order, even of nearly the same energy, can halve or double a heavy mass.", "These masses can depend strongly on the U, and with the same U two codes differed by a quarter in one of our tests. Real carriers in such a crystal may hop as small polarons, which are left out.", "The remaining notes are on the crystal's structure and ground state.", "In our tests on oxides of divalent Mn or Ni, the gap in r²SCAN with a U was mostly too narrow, by up to 1.8 eV.", "r²SCAN+U can choose the wrong magnetic order, or give one to a crystal that really has none."], "caution": "Some of these results are doubtful; see the notes after them.", "structure": {"cell": {"a": 11.527, "b": 3.377, "c": 6.071, "beta": 97.27}, "sites": [["Mn", "4i", 0.1387, 0, 0.3697], ["Ti", "4i", 0.3827, 0, 0.1197], ["O", "4i", 0.1611, 0, 0.9952], ["O", "4i", 0.3247, 0, 0.3877], ["O", "4i", 0.4616, 0, 0.7814]], "relaxed_in": "r²SCAN+U (U = 1.7 eV on Mn and 1.4 eV on Ti)", "starting_structure": "a calculated one from the Alexandria database"}, "values": {"electron_mass_mₑ": 2.3, "electron_masses_by_direction_mₑ": {"along b": 1.0, "at 8° from c": 4.1, "at 8° from the normal to the bc plane": 13}, "electron_density_of_states_mass_mₑ": 4.1, "effective_density_of_conduction_states_at_300_K_per_cm3": 2.1e+20, "distance_to_the_next_conduction_band_of_its_spin_eV": 0.18, "hole_mass_mₑ": 6.3, "hole_masses_by_direction_mₑ": {"along b": 3.1, "at 17° from a": 8.9, "at 17° from the normal to the ab plane": 21}, "hole_density_of_states_mass_mₑ": 8.3, "effective_density_of_valence_states_at_300_K_per_cm3": 6e+20, "distance_to_the_next_valence_band_of_its_spin_eV": 0.04}, "ground_state": {"method": "r²SCAN+U", "program": "our DFT code", "energy_above_hull_meV_per_atom": 78, "magnetic_order": "antiferromagnetic"}, "repeats": [{"of": "a calculation of effective masses", "report": ["Carrier masses, on the structure that our DFT code relaxed, by BoltzTraP2 on VASP's bands in r²SCAN+U without spin–orbit coupling, whose gap is 2.68 eV. They are averaged over the carriers in all of a band edge's valleys at 300 K, with one relaxation time, and over magnetic domains. The figures below are only a guide, and don't count as a repeat, whether they agree or not.", "Electrons: 0.94 mₑ along b, 3.73 at 9° from c and 9.32 at 9° from the normal to the bc plane, with a harmonic mean of 2.08. Their density-of-states mass, with all bands and valleys, is 3.75 mₑ. At the edge's own wavevector, the next band of its spin lies 0.34 eV higher. Among the states within 0.1 eV of the edge, that vertical distance falls to about 0.18 eV.", "Holes: 3.04 mₑ along b, 9.53 at 13° from a and 24.4 at 13° from the normal to the ab plane, with a harmonic mean of 6.32. Their density-of-states mass, with all bands and valleys, is 8.41 mₑ. At the edge's own wavevector, the next band of its spin lies 0.28 eV lower. Among the states within 0.1 eV of the edge, that vertical distance falls to about 0.04 eV.", "The magnetic cell is twice as large as the crystal's primitive cell. That folds the bands, so the next band can be the same one, brought from another wavevector.", "The interpolation failed this tool's checks on a uniform k-mesh of 240 points, so these masses are from one of 1,760, with any finer points near the band edges.", "Each run chooses its own uniform k-mesh, which here has 1,760 points, so part of any difference from another run may be the mesh's.", "These masses can depend strongly on the U, and with the same U two codes differed by a quarter in one of our tests. Real carriers in such a crystal may hop as small polarons, which are left out.", "VASP's mean masses are 2.08 mₑ for electrons and 6.32 for holes. These masses aren't settled, since they fail this tool's usual checks: the electrons' interpolated slopes are too far from the calculated ones."], "run_times": {"this_calculation": ["Our DFT code, r²SCAN+U single point, 2 runs (20 atoms, spin-polarised): 9 s (48 k-points) and 17 s (168 k-points) on 16 vCPUs (AMD EPYC).", "BoltzTraP2, band interpolation and Boltzmann transport (20 atoms, 16 bands, 639 irreducible k-points): 13 s on 4 vCPUs (Intel Xeon).", "BoltzTraP2, band interpolation and Boltzmann transport, 2 runs (20 atoms, 16 bands): 61 s (1,858 irreducible k-points) and 4.7 min (5,153 irreducible k-points) on 32 vCPUs (AMD EPYC)."]}}], "notes_on_the_results": {"notes": ["The magnetic cell is twice as large as the crystal's primitive cell. That folds the bands, so the next band can be the same one, brought from another wavevector.", "The remaining notes are on the crystal's structure and ground state.", "The crystal lies 78 meV per atom above another structure of this formula, a measured one (COD 9007384) in space group R-3."], "on_the_method": {"known_error": "We have no test on magnets or on bands as narrow as its holes', whose masses depend strongly on the functional and the U, and whose real carriers often hop as small polarons."}}, "run_times": {"this_property": ["Our DFT code, r²SCAN+U single point with band energies, 6 runs (20 atoms, 192 k-points, spin-polarised): from 12 s (bands at 1 k-point) to 87 s (bands at 278 k-points) on 16 vCPUs, summing to 4.8 min.", "BoltzTraP2, band interpolation and Boltzmann transport (20 atoms, 18 bands, 642 irreducible k-points): 14 s on 4 vCPUs (Intel Xeon).", "Together these used 78 vCPU-minutes."]}}